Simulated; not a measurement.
{"step": "Si–Si + H₂O → Si–OH + H–Si", "site": "a vacancy of O", "place": "2.2 Å into the amorphous SiO₂ from interface 1, monoclinic HfO₂(001) under amorphous SiO₂", "stack": "monoclinic HfO₂(001) on amorphous SiO₂", "series": ["the reactions of one O vacancy (at O211, a vacancy of O) in a stack of monoclinic HfO₂(001) on amorphous SiO₂, by the reagent", "the step Si–Si + H₂O → Si–OH + H–Si, at the O vacancy of amorphous SiO₂ in a stack of monoclinic HfO₂(001) on amorphous SiO₂, by its depth at interface 1, monoclinic HfO₂(001) under amorphous SiO₂"], "model": "The clean cell has 267 atoms and is 11.5 × 11.6 Å in the plane. It repeats 13 Å of monoclinic HfO₂ and 14 Å of amorphous SiO₂, with no vacuum. The periodic stack has 13 Å of monoclinic HfO₂(001), at its own lattice, and 14 Å of amorphous SiO₂, with two abrupt interfaces and no hydrogen. The glass was melted and quenched between the crystal's faces, with springs to keep the crystal whole, on the learned potential NEP89, and then annealed on the learned potential PET-MAD, while a restraint kept the layers from polarising along the normal. This one was chosen from 8 that r²SCAN relaxed, by their energies, gaps, built-in fields and odd coordinations. r²SCAN aged it by keeping whichever of 377 local disturbances lowered it, and relaxed its atoms and its period. It is one model of many possible local structures.", "method": "Plane-wave PAW DFT in our DFT code, with waves that fade out about a cutoff of 510 eV and end at 561, the one k-point (¼, ¼, ¼) and 0.01 eV of Gaussian smearing. A model of springs sketched routes for this step, with its possible partners and the sides from which they meet. A learned potential followed those, and proposed 4 routes. The meta-GGA r²SCAN took a single point at each one's top, and relaxed the ends of each, with all atoms free in a fixed lattice. It ran a climbing-image nudged elastic band of five inner images on 2 of them, and the one with about the lowest top is given, with a preference for the named bonds and for low ends. The screened hybrid HSE06 then relaxed that route's ends and band again. The values in the double range-separated hybrid HISS are single points on HSE06's structures. The values in r²SCAN+rVV10 and the GGA RPBE are single points on r²SCAN's structures. The periodic images of each stage's fitted dipole are removed by this study's own model of layered dielectrics. Every functional's start, top and end were solved with a search for lower electronic states. This is one step at one site of one model, and another mechanism can be lower. The energies have no vibrations, tunnelling or temperature.", "known_errors": "Against 10 measured activation energies of H₂'s reaction with dangling bonds and of the H's loss, with zero-point terms, HSE06 was 0.35 eV off on average (16% of their size). That missed our marks, but beat predicting no change between like cases. The others' mean misses were: HISS 0.36 eV (17%), r²SCAN 0.39 eV (18%). At the Si and Ge of a channel, its barriers counted from H₂ in the gas were on average 0.33 eV too low (21%), and its energies to free an H atom 0.48 eV too high (18%). Some of the measured barriers count from H₂ dissolved in the oxide, which could move that first error by 0.1 eV (6%) either way. Those are all in Si, SiGe, SiC or SiO₂, and no other material's, passivant's or step's energy was checked. In 162 cases drawn at random, a wider search from another seed found a top over 0.1 eV lower in r²SCAN for 11, by up to 1.05 eV (65% of its barrier). In 124 cases, VASP's r²SCAN barrier on the same structures differed by 0.01 eV on average (0.9%). A site alone was relaxed once from the clean stack's structure, with no search for lower forms. ", "notes": ["In HSE06 and r²SCAN the program warned that an end may lie above its minimum, which would make the barrier from it too low.", "In r²SCAN an atom over 5 Å away moves by over 0.4 Å between the ends, so the energies may include a change in the stack itself."], "conventions": "The reaction energy is the end's less the start's. Each is this route's own local minimum, with the reactants or the products side by side, and their lowest form can lie well under it. Atoms keep their numbers in the clean stack, but for added ones and the site's own H, which follow those, and z runs across the layers. Each near atom is given in one periodic image, so a bond may cross the cell's edge. An IAO charge is an atom's charge in our DFT code's intrinsic atomic orbitals.", "bonds_in_HSE06": {"broken": ["Si161–Si163", "O268–H270"], "formed": ["Si161–O268", "Si163–H270"]}, "barrier_eV": {"HSE06": 1.59, "HISS": 1.7, "r²SCAN": 1.52, "r²SCAN+rVV10": 1.51, "RPBE": 1.7}, "reverse_barrier_eV": {"HSE06": 2.54, "HISS": 2.81, "r²SCAN": 2.62, "r²SCAN+rVV10": 2.58, "RPBE": 2.48}, "reaction_energy_eV": {"HSE06": -0.95, "HISS": -1.11, "r²SCAN": -1.09, "r²SCAN+rVV10": -1.07, "RPBE": -0.78}, "eV over the neutral site alone and H₂O in the gas": {"start": {"HSE06": -0.05, "HISS": -0.08, "r²SCAN": -0.26, "r²SCAN+rVV10": -0.46, "RPBE": 0.17}, "top": {"HSE06": 1.54, "HISS": 1.62, "r²SCAN": 1.26, "r²SCAN+rVV10": 1.06, "RPBE": 1.86}, "end": {"HSE06": -1.0, "HISS": -1.19, "r²SCAN": -1.35, "r²SCAN+rVV10": -1.52, "RPBE": -0.62}}, "agreement_of_the_functionals": {"spread_of_the_barrier": "0.19 eV, or 12% of HSE06's barrier", "all_give_the_reaction_energy_one_sign": true}, "paths": {"HSE06": {"distance_along_it_angstrom": [0.0, 0.68, 2.79, 4.81, 6.48, 8.08, 8.55], "uncorrected_energy_eV": [0.0, 0.03, 0.33, 1.59, -0.82, -0.96, -0.95], "lengths_angstrom": {"Si161–Si163": [2.37, 2.37, 2.41, 3.06, 3.69, 3.71, 3.7], "Si161–O268": [3.26, 3.2, 2.27, 1.79, 1.61, 1.61, 1.61], "Si163–H270": [4.55, 4.52, 3.23, 2.07, 1.44, 1.45, 1.45], "O268–H270": [0.96, 0.96, 0.96, 1.06, 2.21, 2.31, 2.41]}}, "r²SCAN": {"distance_along_it_angstrom": [0.0, 1.01, 3.0, 4.47, 6.16, 7.63, 8.02], "uncorrected_energy_eV": [0.0, 0.09, 0.45, 1.53, -0.95, -1.08, -1.09], "lengths_angstrom": {"Si161–Si163": [2.38, 2.38, 2.47, 3.0, 3.67, 3.69, 3.7], "Si161–O268": [3.21, 2.95, 2.09, 1.81, 1.62, 1.61, 1.61], "Si163–H270": [4.52, 4.08, 2.94, 2.02, 1.45, 1.45, 1.46], "O268–H270": [0.96, 0.96, 0.97, 1.1, 2.24, 2.39, 2.44]}}}, "hydrogen's_vibrations_in_r²SCAN": {"moving_atoms_with_all_others_held": ["H270"], "harmonic_modes_per_cm": {"start": [214, 1109, 3738], "top": ["554i", 1105, 1745], "end": [810, 932, 2316]}, "zero_point_energy_to_add_eV": {"barrier": {"H": -0.137, "D": -0.097}, "reverse_barrier": {"H": -0.075, "D": -0.053}, "reaction_energy": {"H": -0.062, "D": -0.044}}}, "rates": {"about": "Estimates as (kT/h) exp(−barrier/kT), with any zero-point term above, and with no entropy or tunnelling. They are for atoms that already lie as at that end, so the supply of a reactant isn't in them. A barrier under 0.15 eV has none, nor has a path with no top between its ends, or an end that is held or that lies over a dip. The isotope ratio is from the harmonic partition functions of the modes above. An error of 0.1 eV is a factor of 18 at 125 °C, and of 6 at 400 °C.", "forward at 125 °C": {"log10_per_second": {"HSE06": -5.5, "HISS": -6.9, "r²SCAN": -4.6, "r²SCAN+rVV10": -4.5, "RPBE": -6.9}, "spread_in_decades": 2.4, "rate_over_that_with_D_for_every_moving_H": 4.1}, "forward at 400 °C": {"log10_per_second": {"HSE06": 2.3, "HISS": 1.4, "r²SCAN": 2.8, "r²SCAN+rVV10": 2.9, "RPBE": 1.4}, "spread_in_decades": 1.5, "rate_over_that_with_D_for_every_moving_H": 2.5}, "reverse at 125 °C": {"log10_per_second": {"HSE06": -18.3, "HISS": -21.7, "r²SCAN": -19.3, "r²SCAN+rVV10": -18.8, "RPBE": -17.5}, "spread_in_decades": 4.2, "rate_over_that_with_D_for_every_moving_H": 2.1}, "reverse at 400 °C": {"log10_per_second": {"HSE06": -5.3, "HISS": -7.3, "r²SCAN": -5.9, "r²SCAN+rVV10": -5.6, "RPBE": -4.9}, "spread_in_decades": 2.4, "rate_over_that_with_D_for_every_moving_H": 1.7}}, "electrons_in_HSE06": {"gap of monoclinic HfO₂, eV": 5.68, "start": {"iao_charges": {"O268": -0.79, "H269": 0.4, "H270": 0.4, "Si163": 1.37, "Si161": 1.34}, "localised orbitals over the valence edge of monoclinic HfO₂": [{"eV": 0.22, "spin": "both", "filling": 1.0, "largest_shares": {"O268": 0.39, "O249": 0.11, "O149": 0.1}}, {"eV": 1.05, "spin": "both", "filling": 1.0, "largest_shares": {"Si163": 0.25, "Si161": 0.21, "O267": 0.1, "O249": 0.09}}]}, "top": {"iao_charges": {"O268": -0.69, "H269": 0.4, "H270": 0.27, "Si163": 1.1, "Si161": 1.67}, "localised orbitals over the valence edge of monoclinic HfO₂": [{"eV": 2.41, "spin": "both", "filling": 1.0, "largest_shares": {"Si163": 0.3, "H270": 0.23, "O268": 0.1, "O240": 0.08}}]}, "end": {"iao_charges": {"O268": -0.83, "H269": 0.4, "H270": -0.2, "Si163": 1.59, "Si161": 1.78}}}, "ends_in_HSE06": {"start": [{"atom": "O268", "bonds_angstrom": {"H270": 0.957, "H269": 0.962}, "bond_angles_degrees": [105.1]}, {"atom": "H269", "bonds_angstrom": {"O268": 0.962}}, {"atom": "H270", "bonds_angstrom": {"O268": 0.957}}, {"atom": "Si163", "bonds_angstrom": {"O240": 1.623, "O197": 1.624, "O202": 1.66, "Si161": 2.369}, "bond_angles_degrees": [90.1, 106.4, 107.0, 107.7, 113.5, 128.9]}, {"atom": "Si161", "bonds_angstrom": {"O149": 1.618, "O267": 1.666, "O146": 1.714, "Si163": 2.369}, "bond_angles_degrees": [93.0, 94.7, 100.7, 108.7, 112.0, 140.7]}], "end": [{"atom": "O268", "bonds_angstrom": {"H269": 0.953, "Si161": 1.608}, "bond_angles_degrees": [128.3]}, {"atom": "H269", "bonds_angstrom": {"O268": 0.953}}, {"atom": "H270", "bonds_angstrom": {"Si163": 1.455}}, {"atom": "Si163", "bonds_angstrom": {"H270": 1.455, "O197": 1.587, "O240": 1.607, "O202": 1.629}, "bond_angles_degrees": [105.9, 107.2, 109.5, 110.3, 110.9, 113.0]}, {"atom": "Si161", "bonds_angstrom": {"O268": 1.608, "O149": 1.618, "O267": 1.628, "O146": 1.64}, "bond_angles_degrees": [99.5, 101.4, 105.7, 112.7, 116.7, 120.9]}]}, "near_atoms_in_HSE06_angstrom": {"start": {"H270": [0.17, 2.51, 0.63], "O268": [0.41, 2.12, -0.21], "H269": [1.1, 2.68, -0.57], "Si163": [0.04, -2.03, 0.41], "Si161": [1.57, -0.84, -0.96], "O237": [-2.25, 1.32, -0.25], "O240": [-0.19, -1.35, 1.87], "O267": [2.35, -0.17, 0.35], "O227": [-0.81, 1.37, -2.78], "O149": [1.59, 0.23, -2.18], "O197": [-1.37, -2.72, 0.0], "O146": [2.56, -2.19, -1.27], "Si152": [-2.16, 1.43, -1.87], "O202": [1.16, -3.24, 0.6], "O249": [0.42, -2.02, -2.72], "Hf46": [0.25, -0.3, -3.64], "Si151": [-3.55, 1.06, 0.71], "Si184": [2.67, -3.15, 0.05], "Si170": [-0.39, -1.23, 3.45], "Si178": [3.79, -0.75, 0.78], "O215": [3.64, -2.35, 1.09], "Si155": [-2.18, -4.11, 0.27], "O242": [4.7, -0.53, -0.52], "O260": [0.05, 5.12, 0.05], "O266": [1.54, 4.45, -1.84], "O191": [3.88, -0.7, -3.22], "O140": [-0.34, 4.4, 2.72], "O135": [3.6, 2.62, -2.68], "Hf44": [3.43, 0.96, -4.02], "Si166": [0.2, 5.29, -1.56], "O196": [1.18, -5.32, 2.09], "Si160": [-0.09, 5.59, 1.59]}, "top, those over 0.1 Å from the start": {"H270": [0.0, 0.0, 0.0], "O268": [0.55, 0.85, -0.31], "H269": [0.13, 1.31, -1.07], "Si163": [-0.17, -2.0, 0.5], "Si161": [1.87, -0.21, -0.91], "O237": [-2.24, 1.46, -0.24], "O240": [-0.35, -1.79, 2.12], "O267": [2.87, 0.32, 0.25], "O227": [-0.74, 1.33, -2.57], "O149": [1.84, 0.45, -2.4], "O197": [-1.56, -2.74, 0.03], "O146": [2.44, -1.75, -1.13], "O202": [0.98, -3.21, 0.41], "Si184": [2.49, -2.9, 0.03], "Si170": [-0.48, -1.3, 3.62], "Si178": [3.98, -0.71, 0.84], "O215": [3.34, -2.16, 1.22], "Si155": [-2.3, -4.16, 0.27], "O242": [4.97, -0.94, -0.4], "O191": [4.01, -0.67, -3.15], "O196": [1.08, -5.28, 2.06]}, "end, those over 0.1 Å from the start": {"H270": [-0.6, -1.38, -0.52], "O268": [0.73, 0.56, 0.01], "H269": [-0.15, 0.81, -0.26], "Si163": [-0.38, -2.29, 0.59], "Si161": [1.98, 0.13, -0.91], "O237": [-2.17, 1.47, -0.23], "O240": [-0.29, -1.49, 1.98], "O267": [3.2, 0.61, 0.06], "O227": [-0.73, 1.38, -2.64], "O149": [1.85, 0.67, -2.43], "O197": [-1.62, -3.28, 0.61], "O146": [2.28, -1.48, -1.03], "O202": [0.99, -3.16, 0.44], "O249": [0.53, -1.91, -2.77], "Si151": [-3.5, 1.17, 0.73], "Si184": [2.46, -2.69, 0.01], "Si170": [-0.46, -1.25, 3.55], "Si178": [4.06, -0.58, 0.77], "O215": [3.28, -1.95, 1.21], "Si155": [-2.53, -4.59, 0.41], "O242": [5.06, -1.02, -0.41], "O266": [1.59, 4.6, -1.85], "O191": [3.98, -0.63, -3.12], "O140": [-0.28, 4.07, 2.62], "O135": [3.66, 2.71, -2.66], "Si166": [0.23, 5.39, -1.57], "O196": [0.71, -5.23, 2.22], "Si160": [-0.3, 5.34, 1.59]}}, "other_routes_in_r²SCAN": ["Its top lies 1.56 eV under the given one's, and in it Si152–O268 also breaks and Si161–O191 also forms."], "run_times": ["r²SCAN relaxation in our DFT code (267 atoms): 128 s on 16 vCPUs (AMD EPYC).", "r²SCAN single point with a search for lower states in our DFT code, 5 runs (266 to 269 atoms): 174 to 1,681 s each on 32 vCPUs (AMD EPYC, Intel Xeon).", "sketches of the reaction's routes from a model of springs: 5 s on 2 vCPUs (AMD EPYC).", "searches for saddles and their ends with a learned potential, and not DFT (269 atoms): 99 s on one shared H100.", "r²SCAN single point in our DFT code, 4 runs (269 atoms): 70 to 241 s each on 16 vCPUs (AMD EPYC, AMD EPYC 9R45, Intel Xeon).", "r²SCAN relaxation of a reaction's end in our DFT code, 9 runs (266 to 269 atoms): 303 to 1,040 s each on 16 vCPUs (AMD EPYC, AMD EPYC 9R45, Intel Xeon).", "r²SCAN elastic band in our DFT code, 2 runs (269 atoms): 1,519 to 3,403 s each on 32 vCPUs (AMD EPYC, Intel Xeon).", "HSE06 relaxation in our DFT code (267 atoms): 445 s on 32 vCPUs (AMD EPYC).", "HSE06 single point with a search for lower states in our DFT code (267 atoms): 61 s on one H200.", "HSE06 relaxation of a reaction's end in our DFT code, 2 runs (269 atoms): 746 to 955 s each on 32 vCPUs (AMD EPYC 9755).", "HSE06 elastic band in our DFT code (269 atoms): 241 s on one H100.", "HSE06 single point with a search for lower states in our DFT code, 4 runs (266 to 269 atoms): 65 to 67 s each on one H100.", "HSE06 relaxation of a reaction's end in our DFT code (266 atoms): 26 s on one H100.", "HISS single point with a search for lower states in our DFT code, 4 runs (266 to 269 atoms): 82 to 84 s each on one H100.", "HISS single point with a search for lower states in our DFT code (267 atoms): 89 s on one H200.", "RPBE single point with a search for lower states in our DFT code, 5 runs (266 to 269 atoms): 93 to 268 s each on 32 vCPUs (AMD EPYC, AMD EPYC 9755, Intel Xeon).", "r²SCAN+rVV10 single point with a search for lower states in our DFT code, 5 runs (266 to 269 atoms): 155 to 968 s each on 32 vCPUs (Intel Xeon).", "r²SCAN displacements of hydrogen in our DFT code, 3 runs (269 atoms): 269 to 458 s each on 16 vCPUs (AMD EPYC, Intel Xeon, Intel Xeon 6975P-C)."]}